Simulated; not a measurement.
{"formula": "Ti2AgZn", "space_group": "P4mm", "property": "optical response and colour of a metal", "method": {"name": "r²SCAN", "program": "dft", "known_error": "In our tests on 21 metals, its reflectance near 633 nm missed the measured one by 4 percentage points in the median, but by 19 to 28 in copper, TiN and AuAl₂, and in an earlier test by 38 in VN."}, "notes": ["The spectrum is that of independent particles, without local fields or spin–orbit coupling. The free electrons' damping isn't calculated, but taken as 0.1 eV. The transitions between bands are smeared by 0.1 eV, and their lifetimes, which would smooth peaks and dips, are left out.", "A reflectance is a flat surface's at normal incidence, and the colour is that of its mirror reflection in daylight. They and ε are means over polarisations. The film is free-standing and has that mean ε, and the sunlight is AM1.5G. The sphere is far smaller than the wavelength, and a value for a range is a mean over photon energy.", "r²SCAN puts the filled d bands of Ag too high, so any transitions from them begin too low, in a true metal by some tenths of an eV.", "The lowest plasmon is taken as the first energy at which ε₁ rises through zero with an ε₂ under 2, or under 5 if that zero is sharp. The strongest peak of energy loss can lie far higher. Over 8 eV ε₁ often grazes zero, so the plasmon can be many eV wide, and another zero could have counted. Its energy hasn't been tested against measurement."], "values": {"unscreened_plasma_energy_of_free_electrons_eV": 3.65, "least_unscreened_plasma_energy_over_polarisations_eV": 3.55, "polarisation_of_plasmon_and_onset": "none, as they are those of the mean ε", "lowest_plasmon_eV": 12.38, "interband_onset_eV": null, "reflectance_percent": {"450 nm": 58, "550 nm": 61, "633 nm": 62, "650 nm": 62}, "permittivity_at_633_nm": {"ε1": -5.5, "ε2": 27}, "interband_ε2": {"0.5 eV": 74, "0.75 eV": 37, "1 eV": 36, "1.25 eV": 37, "1.5 eV": 31, "2 eV": 25, "3 eV": 11, "5 eV": 6.9}, "plasmonic_quality_−ε1/ε2_at_633_nm": 0.21, "colour_CIELAB": {"L*": 82, "a*": -1, "b*": 3, "C*": 3}, "sunlight_absorbed_by_an_opaque_piece_percent": 39, "daylight_through_a_10_nm_film_percent": 19, "width_of_hyperbolic_range_eV": 0.0, "absorption_of_a_small_sphere_in_water_um2_per_um3": {"400 to 700 nm": 16, "700 to 1350 nm": 4.0}, "mean_interband_ε2_from_800_to_2500_nm": 39}, "structure": {"cell": {"a": 2.909, "c": 7.702}, "sites": [["Ti", "1a", 0, 0, 0], ["Ti", "1b", 0.5, 0.5, 0.2503], ["Ag", "1a", 0, 0, 0.5206], ["Zn", "1b", 0.5, 0.5, 0.7524]], "relaxed_in": "r²SCAN", "starting_structure": "a calculated one from the Alexandria database"}, "ground_state": {"method": "r²SCAN", "program": "dft", "energy_above_hull_meV_per_atom": 53, "magnetic_order": "none"}, "notes_on_the_results": {"notes": ["The free electrons' plasma energy is 3.65 eV (3.5 across c and 3.9 along c). The mean ε₁ first rises through zero at 0.83 eV, but with an ε₂ of 36 that is too damped to count as a plasmon. The lowest zero that is sharp, or has little loss, is the plasmon at 12.38 eV.", "Up to 8 eV, the mean ε₂ of the transitions between bands has a local peak of 15 at 3.6 eV. It is already over 1 at 0.3 eV, the lowest energy that is looked at, so no onset is given. A clear window, in which it stays under 1 just above the plasmon, is looked for only where the plasmon lies under 5 eV.", "At 633 nm, depending on the polarisation, it reflects 59% across c and 68% along c, a contrast of 9 points.", "Between 0.5 and 5 eV, a small sphere of it in water absorbs with its most prominent peak at 3.00 eV, where its cross-section for each volume is 31 μm² per μm³ and ε is −2.2 + 7.5i for the polarisation that absorbs most. By 5 eV that cross-section has risen further, to 77. The sphere's plasmon needs ε₁ near −3.5 and a small ε₂.", "From 3.11 eV to 3.67 eV, ε₁ is negative for one polarisation and positive for another, and that is the widest of several such stretches. But to count as hyperbolic it has to be larger in size than ε₂ in both, and no such range is 0.05 eV wide. Within that stretch it comes nearest at 3.58 eV, where ε is −2.6 + 15i across c and 2.5 + 15i along c."]}, "run_times": {"this_property": ["r²SCAN single point with independent-particle optics (4 atoms, 968 k-points, 484-point k-mesh for the optics, 59 bands, k·p interpolation between the k-points): 41 s on 4 vCPUs (AMD EPYC)."]}}